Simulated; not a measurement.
{"formula": "LaAg2In3", "space_group": "C2/m", "property": "orbital make-up of the electronic states", "method": {"name": "r²SCAN, with Löwdin's projections of the states", "program": "our DFT code", "known_error": "In our tests on 61 crystals, our DFT code and VASP agreed within 0.05 eV on a centre and 1 point on a share nine times in ten, but another choice of orbitals often changes a share by 10 to 60% of itself, and typically moves a centre by 0.1 eV, or by 0.3 for an early metal's d and 0.7 for a metal's p."}, "notes": ["Our DFT code projects the states on free atoms' orbitals, made orthogonal by Löwdin's method, and our own script averages over energy, so counts and shares are approximate.", "A shell's centre is the mean energy of the middle 80% of its filled states, over all its element's atoms, and its marks are the means around their 10% and 90% points. Its count includes its share of the bonds, so a formally empty shell has one too.", "Energies are from the Fermi level, and states are counted down to −12 eV, or −17 for La 5d, In 5s and In 5p. A shell may have gaps between its marks, so its centre is a mean and needn't be a level. Weight in a distant band can pull a mark far out, and the centre too.", "Densities of states are of both spins, and are converged to about 5%, except beside narrow peaks and in dips. Those at the Fermi level are averaged over about 0.1 eV, so beside a steep edge they take in its tail.", "The rest of the states lies in shells that aren't named, such as most elements' outer s, or in no orbital, as between the atoms. Most metals' empty p shells aren't projected on, so their neighbours' counts and shares take in part of that weight.", "The d shell of La is wide enough to take in part of the neighbours' states, so its weight in the filled states and at the Fermi level can be too high.", "The f shell of La is empty in the free atom, so its count is mixed in from other states, and its weight in the filled states and at the Fermi level depends much on the projection.", "These states are calculated without spin–orbit coupling, which would split In 5p."], "values": {"filled_shells": {"La 5d": {"electrons_per_atom": 2.2, "centre_eV": -2.12, "lower_mark_eV": -5.9, "upper_mark_eV": -0.3}, "La 4f": {"electrons_per_atom": 0.1, "centre_eV": -1.45, "lower_mark_eV": -5.0, "upper_mark_eV": -0.2}, "Ag 4d": {"electrons_per_atom": 9.7, "centre_eV": -5.17, "lower_mark_eV": -5.8, "upper_mark_eV": -4.2}, "In 5s": {"electrons_per_atom": 1.2, "centre_eV": -5.53, "lower_mark_eV": -8.2, "upper_mark_eV": -1.8}, "In 5p": {"electrons_per_atom": 2.1, "centre_eV": -2.8, "lower_mark_eV": -6.7, "upper_mark_eV": -0.5}}, "states_at_the_fermi_level_per_eV_per_atom": 0.4, "mean_states_per_eV_per_atom_in_ranges_from_the_fermi_level": {"−1.5 to 0 eV": 0.48, "−0.3 to 0 eV": 0.4, "0 to 0.3 eV": 0.44, "0 to 1.5 eV": 0.49}, "shares_at_the_fermi_level_percent": {"In 5p": 42, "La 5d": 34, "In 5s": 6, "La 4f": 4, "Ag 4d": 4, "the rest": 10}, "states_at_the_fermi_level_per_eV_per_atom_of_its_element": {"La 5d": 0.81, "La 4f": 0.1, "Ag 4d": 0.048, "In 5s": 0.049, "In 5p": 0.34}}, "structure": {"cell": {"a": 17.489, "b": 4.73, "c": 7.537, "beta": 110.71}, "sites": [["La", "4i", 0.1212, 0, 0.1735], ["Ag", "4i", 0.2262, 0, 0.7023], ["Ag", "4i", 0.4912, 0, 0.1771], ["In", "4i", 0.0606, 0, 0.6828], ["In", "4i", 0.3167, 0, 0.094], ["In", "4i", 0.3431, 0, 0.5056]], "relaxed_in": "r²SCAN", "starting_structure": "a calculated one from the Alexandria database"}, "ground_state": {"method": "r²SCAN", "program": "our DFT code", "energy_above_hull_meV_per_atom": 57, "magnetic_order": "none"}, "notes_on_the_results": {"notes": ["Within 1.5 eV of the Fermi level the density of states, per eV and atom and averaged over about 0.1 eV, is highest (1.15) at the upper end of that range. Within 1.5 eV of the Fermi level it is lowest (0.31) at +0.60 eV."]}, "run_times": {"this_property": ["Our DFT code, r²SCAN single point with density of states (12 atoms, 320 k-points, 2,250-point k-mesh for the density of states): 2.9 min on 16 vCPUs (Intel Xeon)."]}}